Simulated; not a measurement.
{"formula": "CdGeP2", "space_group": "I-42d", "property": "an insulator's quasiparticle gap, with spin–orbit coupling", "method": {"name": "G₀W₀ with spin–orbit coupling, starting from the crystal as relaxed in r²SCAN", "program": "dft", "run_in": "G₀W₀ with spin–orbit coupling", "as_run": ["G₀W₀ from r²SCAN, by the DFT code, on the structure that r²SCAN relaxed in the DFT code, with the screening's full dependence on frequency and without phonons. Each band edge is then moved as spin–orbit coupling moves it in r²SCAN."], "by_quantity": ["band gap, least direct gap: G₀W₀ from r²SCAN, plus r²SCAN's shift by spin–orbit coupling"], "in_general": "One step of many-body perturbation theory corrects the band edges, usually r²SCAN's. With elements beyond Ni, each then moves as spin–orbit coupling moves it in r²SCAN. Excitons and phonons are left out. On 23 heavy-atom crystals it missed measured gaps by 0.2 eV on average and 0.9 at worst, mostly too wide. Beyond those, CsF's was 0.8 too narrow. Copper's filled d levels make gaps about 1 eV too narrow, probably partly because our basis is incomplete. The DFT code calculates the quasiparticle levels, and r²SCAN's with and without the coupling. Our own scripts extrapolate the first in plane waves and k-points, interpolate them onto the crystal's denser bands, and add the coupling's effect.", "caveats": ["No parameter was fitted to measurement, but r²SCAN is G₀W₀'s usual start here because it came nearest to measured gaps in tests, which may have included this crystal."]}, "notes": ["G₀W₀ from r²SCAN, by the DFT code, on the structure that r²SCAN relaxed in the DFT code, with the screening's full dependence on frequency and without phonons. Each band edge is then moved as spin–orbit coupling moves it in r²SCAN."], "structure": {"cell": {"a": 5.76, "c": 10.828}, "sites": [["Cd", "4a", 0, 0, 0], ["Ge", "4b", 0, 0, 0.5], ["P", "8d", 0.2834, 0.25, 0.125]], "relaxed_in": "r²SCAN", "starting_structure": "a measured one from the Crystallography Open Database"}, "values": {"band_gap_by_G₀W₀_plus_r²SCAN's_shift_by_spin–orbit_coupling_in_eV": 1.64, "least_direct_gap_by_G₀W₀_plus_r²SCAN's_shift_by_spin–orbit_coupling_in_eV": 1.64, "excess_of_the_least_direct_gap_over_the_band_gap_by_G₀W₀_plus_r²SCAN's_shift_by_spin–orbit_coupling_in_eV": 0}, "notes_on_the_results": {"notes": ["Band gap in G₀W₀, with spin–orbit coupling: 1.64 eV, direct, at Γ. Without the coupling the band gap is 1.65 eV. The steps and the error that follow are of that gap.", "In r²SCAN, G₀W₀'s two edge states lie 1.25 eV apart. With bare exact exchange in place of r²SCAN's exchange and correlation they would lie 6.6 eV apart, so screening takes back 5.0 eV. The quasiparticles' weights Z are 0.76 at the top and 0.78 at the bottom.", "Convergence: 64 k-points, with the screening and the empty bands cut off at 100 eV, give an unconverged 1.71 eV. Extrapolating the mesh, from 32 and 64 points, changes that by +0.02 eV. Extrapolating the basis, by runs with harder PAW files and cutoffs of up to 260 eV on a coarser mesh, and by a remainder that is fitted to higher cutoffs in small cells, changes it by −0.08 eV. The numerical error is about ±0.06 eV, mostly from the basis."], "on_the_method": {"caveats": ["The numerical error is about ±0.06 eV, mostly from the basis."], "uncertainty_of_the_calculation": {"band gap": "0.06 eV"}}}, "run_times": {"this_calculation": ["G₀W₀@r²SCAN quasiparticle energies with their ground state, 5 runs (8 atoms): from 14 s (4 k-points, 452 bands, 100 eV screening cutoff) to 12 min (4 k-points, 1,754 bands, 260 eV screening cutoff) on 4 vCPUs (AMD EPYC), summing to 16 min.", "G₀W₀@r²SCAN quasiparticle energies with their ground state (8 atoms, 4×4×4 k-mesh, 452 bands, 100 eV screening cutoff): 3.9 min on 16 vCPUs (Intel Xeon).", "r²SCAN single point with band energies (8 atoms, 75 k-points, bands at 8 k-points): 7 s on 4 vCPUs (Intel Xeon).", "r²SCAN+SOC single point with band energies (8 atoms, 75 k-points, with a search for the band edges over many further k-points): 49 s on 16 vCPUs (Intel Xeon).", "Together these used 2.3 vCPU-hours."]}}